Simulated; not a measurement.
{"material": "amorphous Al₂O₃ on monolayer MoTe₂", "family": "amorphous insulators on monolayer channels", "design": {"channel": "MoTe2", "host": "Al", "guest": null, "share": 0.2, "nitrogen": 0}, "what": "band alignment of amorphous Al₂O₃ and monolayer MoTe₂, as the mean of 13 stacks", "method": "A stack is periodic, with one perfect trigonal prismatic sheet of 12 formula units between the two faces of a film of the insulator. The film was melted and quenched alone by the learned potential PET-MAD, with every mass set to 25 u, and four hydrogens on each face, which extra anions balance (two H₂O in an oxide). Restraints kept it within 21 Å, the anions apart, and each hydrogen on an anion near its face. That potential, with D3's dispersion, laid the sheet on the film and set the stack's height. Then r²SCAN+rVV10 relaxed its atoms for up to about eight steps at Γ, and r²SCAN at one other k-point lined up the sheet and the film's middle by the potentials at their atoms. The insulator's edges are medians over 6 cells of the glass alone, which PET-MAD quenched and r²SCAN relaxed. They are from PBE0 with 1/ε∞ of exact exchange, in one snapshot of PET-MAD's zero-point and 300 K vibrations. The sheet is cut from the 2H crystal, as r²SCAN+rVV10 relaxes that. Its edges are the free sheet's in HSE06, each moved as spin–orbit coupling moves r²SCAN's. The code is our DFT code, but for the crystal, the spin–orbit shifts and the glass's ε∞, which are VASP's. VASP is version 6.6.1, in our patched build r9 for the channel, and our patched build r10 for the permittivity. Stacks and cells of the glass are tested by their structures, with limits of our own, and those that fail are left out of the means. A stack fails if its film flew apart in the melt, if its film is polarised, if it holds a molecule of N₂, or if it partly crystallised. A cell of the glass fails for either of the last two reasons, and also counts as partly crystallised if neighbouring cations' bond-order vectors q₆ overlap by over 0.5 on average. One with a bond between two anions is also run in r²SCAN on 2×2×2 k-points, and fails unless it has a gap of at least 0.5 eV there. Any that fail several tests are counted under only one. The method's own check against measurements was made without these tests. A film counts as polarised if its ions' formal charges, such as −2 for O, add up to a dipole of over 15 e Å, or if its potential varies by over 1 eV with depth. That potential is r²SCAN's at the atoms, less the bulk glass's, averaged over each of six layers 3 Å deep, and without the part that the two surfaces share in the median of this design's films. PET-MAD gives forces in two ways, as the gradient of its energy and by a quicker direct prediction, which needn't agree with it. The glass alone was quenched with the gradient. The stacks, and the glasses in the method's own check against measurements, were quenched with the direct forces. The optical permittivity is from r²SCAN in VASP.", "check_against_measurements": {"summary": "This method failed its check, against 20 barriers for holes by photoemission on MoS₂ and WS₂ of one or more layers. A change of insulator was 1.31 eV off (root mean square), where 0.5 was allowed and predicting no change gives 1.28. The values were 1.0 eV off, and the worst, one each of TiO₂ and ZnO, 2.5 eV. Three changes of channel on silica were 0.95 eV off, against 0.57. Six conduction edges by internal photoemission were from 0.4 eV too low to 1.4 eV too high. These figures are from before hydrogen was tethered to the anions in the melt. The channel's gap, which the barrier for electrons subtracts, is unchecked, as are the density, the permittivity and the bonds.", "properties": {}}, "caveats": ["A stack has a gap if r²SCAN gives it over 0.3 eV at its one k-point. The others are averaged in, and the mean is unsound if they are the majority.", "By our own rule, a cell is partly crystallised if its cations' strongest Bragg peak is over half a perfect crystal's. Glassy ones have 0.15 to 0.4 of it, and some lie between.", "The hybrid's gaps of these glasses can miss those of real films by about 2 eV either way. Silica's is 9.9 eV against a measured 8.9 (Afanas'ev and Stesmans, 2000).", "The quick quench leaves defects in some films, such as molecules of water, or silicon with under four anions."], "caution": "Some of these results are doubtful; see the notes after them.", "percent_of_stacks_with_a_gap": 100.0, "channel_gap_ev": 1.373, "values": {"electron_barrier_ev": 1.356, "hole_barrier_ev": 4.289, "insulator_gap_ev": 7.017, "density_g_cm3": 3.015, "optical_permittivity": 2.713}, "standard_errors_of_sampling": {"electron_barrier_ev": 0.118, "hole_barrier_ev": 0.141, "insulator_gap_ev": 0.082, "density_g_cm3": 0.067, "optical_permittivity": 0.039}, "standard_deviation_between_stacks_ev": 0.423, "with_the_glass_edges_from": {"r2scan": {"electron_barrier_ev": 0.561, "hole_barrier_ev": 2.389}, "hse06": {"electron_barrier_ev": 0.772, "hole_barrier_ev": 3.245}, "dielectric_dependent_pbe0_at_rest": {"electron_barrier_ev": 1.503, "hole_barrier_ev": 4.479}}, "tests_of_the_structures": {"stacks": {"calculated": 16, "passed": 13, "polarised": 3}, "cells_of_the_glass": {"calculated": 6, "passed": 6}}, "estimate_for_four_sheets": {"how": "No such stack was calculated. Four free sheets' edges are placed by the potentials at their outermost sheet's atoms, in the monolayer's line-up. They are from a 6×6 k-mesh, which can widen the gap by about 0.1 eV.", "electron_barrier_ev": 1.376, "hole_barrier_ev": 4.282, "channel_gap_ev": 1.36}, "definitions": "The barrier for holes is the channel's valence edge less the insulator's, and that for electrons is the insulator's conduction edge less the channel's. By our own rule, the glass's valence edge passes over one filled level for every 20 anions, which in oxides usually puts it 0.2 to 0.7 eV under the highest, and with nitrogen can put it further. Its conduction edge passes over up to as many empty levels that are spread over fewer than ten atoms.", "notes_on_the_results": {"caveats": ["The barriers rest on the dipoles of the film's faces, which the potential and the assumed amount of hydrogen set, and the standard errors leave that out. The potential feels no long-range field, and nothing keeps a film unpolarised. So a stack's barriers are for the film's middle, between faces whose own can differ by up to 1 eV in the stacks that count. An insulator that is grown on a sheet may meet it quite differently, and its screening of the sheet's gap isn't included."]}, "run_times": ["r²SCAN and HSE06 on the channel in our DFT code, 2 runs (3 to 12 atoms): 17 to 235 s each on 16 vCPUs (AMD EPYC, Intel Xeon).", "melt and quench of the film with PET-MAD, 16 runs (182 atoms): 1,233 to 3,356 s each on 4 vCPUs (AMD EPYC, Intel Xeon).", "relaxation of the sheet on the film with PET-MAD and D3, 16 runs (218 atoms): 474 to 2,019 s each on 4 vCPUs (AMD EPYC, Intel Xeon).", "r²SCAN+rVV10 relaxation of the stack in our DFT code, 16 runs (218 atoms): 85 to 176 s each on 16 vCPUs (AMD EPYC, Intel Xeon).", "melt, quench and vibrations of the glass with PET-MAD, on its energy's gradient, 6 runs (125 atoms): 4,815 to 4,886 s each on 4 vCPUs (AMD EPYC).", "r²SCAN relaxation of the glass in our DFT code, 6 runs (125 atoms): 53 to 286 s each on 16 vCPUs (AMD EPYC).", "levels of the glass in our DFT code, once with HSE06 and twice with dielectric-dependent PBE0, 6 runs (125 atoms): 140 to 307 s each on 16 vCPUs (AMD EPYC, Intel Xeon)."]}